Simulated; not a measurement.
{"material": "amorphous Si₄₀La₃₇Al₂₃ oxide", "family": "silicate glasses and oxynitrides", "design": {"base": "Al", "second": "Si", "second_percent": 40, "third": "La", "third_percent": 37, "fourth": null, "fourth_percent": 0, "nitrogen": 0}, "nominal_atomic_percent": {"Al": 8.52, "La": 13.7, "O": 62.96, "Si": 14.81}, "method": "One cell of this glass, which learned potentials quenched from the melt and DFT then relaxed. One cell's values scatter about the glass's. Springs kept the hot anions from pairing. So fast a quench leaves more disorder than a real glass has, and the composition may really crystallise or unmix. VASP then calculated the cells in r²SCAN+rVV10 at one k-point, without spin. A cell counts as relaxed if no force is over 0.15 eV/Å. A learned potential proposes how the ions follow a strain or a field, and directions in which it slides are pinned. That can leave one cell's modulus a fifth too high. The moduli are Voigt's averages, an upper bound. Neighbours are counted within 1.32 times the cation's usual distance to its three nearest anions, and their means are over the cations. The mean bond length averages each kind of bond's median. The formation energy is from the elements' crystals and molecules, whose runs had their own cutoff and k-meshes, with no correction. The electrons' responses are plain r²SCAN's. The spectrum is of independent electrons on a finer mesh, with the empty bands raised by HSE06's shift. Tauc's line is fitted where α is 30,000 to 200,000 per cm, and no gap is given where it ends well below the cells' lowest transitions. The index is at 633 nm, from ε∞ in a finite field, with that spectrum's dispersion.", "check_against_measurements": {"summary": "Against measurements on dense films and bulk glasses of oxides and oxynitrides, this method's mean error, and its root-mean-square error in a change, were: density 1% low and 5% (45 cases); Young's modulus 18% low and 21% (29 cases); index 1% high and 3% (34 cases); dielectric constant κ 3% low and 37% (76 cases); Tauc gap 13% low and 23% (31 cases, and 1 with no value). Over amorphous materials of all sorts, they were 1% high and 2% for 50 bond lengths, and 1% high and 13% for 53 coordination numbers. No formation energy or thermal conductivity was compared.", "properties": {"density": {"bar": "met", "least_change_taken_as_resolved": "12%"}, "Young's modulus": {"bar": "missed, with an error in a change of 21% (23% among films), against a bar of 11% and 64% for predicting no change", "least_change_taken_as_resolved": "26%"}, "refractive index": {"bar": "missed, with an error in a change of 4.1% among films, against a bar of 3.5% and 19% for predicting no change", "least_change_taken_as_resolved": "7%"}, "dielectric constant κ": {"bar": "missed, with an error in a change of 37% (45% among films), against a bar of 15% and 90% for predicting no change", "least_change_taken_as_resolved": "45%"}, "Tauc gap": {"bar": "missed, with an error in a change of 23%, against a bar of 9% and 39% for predicting no change", "least_change_taken_as_resolved": "26%"}, "mean bond length": {"bar": "missed, with an error in a change of 2.7% among films, against a bar of 2% and 22% for predicting no change", "least_change_taken_as_resolved": "4%"}, "mean coordination number": {"bar": "missed, with an error in a change of 13% (15% among films), against a bar of 10% and 69% for predicting no change", "least_change_taken_as_resolved": "17%"}}}, "known_limit": "In the comparison with measurements, five of nine films with much La or Zr had a calculated κ of 1.6 to 1.8 times the measured one, though two of LaLuO₃ had a third too little. So a rise in κ that comes from adding either may not be real.", "atoms_in_the_cell": {"Al": 9, "La": 13, "O": 61, "Si": 14}, "density_g_per_cm3": 4.322, "youngs_modulus_gpa": 87.218, "mean_coordination": 5.417, "mean_bond_length_angstrom": 2.104, "formation_energy_ev_per_atom": -3.357, "bulk_modulus_gpa": 75.589, "shear_modulus_gpa": 33.348, "failures": [], "structure_from_the_learned_potential": {"cubic_cell_side_angstrom": 10.962, "positions_angstrom": {"Al": [[7.261, 1.223, 4.288], [5.633, 10.77, 7.699], [7.251, 8.171, 6.868], [10.64, 1.444, 0.449], [4.194, 8.461, 7.072], [8.625, 3.042, 2.281], [6.518, 9.165, 4.367], [2.537, 2.479, 3.939], [4.396, 0.157, 4.956]], "La": [[5.435, 3.709, 4.233], [1.143, 10.635, 6.212], [7.707, 10.548, 1.352], [9.67, 6.311, 8.089], [9.706, 8.865, 3.909], [4.449, 7.155, 3.962], [3.387, 7.362, 10.461], [2.925, 10.515, 1.898], [6.699, 3.249, 9.734], [7.285, 6.405, 1.652], [10.32, 3.154, 5.762], [2.949, 4.509, 7.228], [9.672, 9.936, 9.178]], "O": [[0.314, 8.376, 5.654], [7.519, 10.544, 3.762], [3.795, 0.942, 0.362], [5.381, 4.377, 8.027], [4.936, 5.509, 5.766], [9.538, 5.942, 0.773], [0.758, 2.495, 3.873], [6.436, 8.038, 2.966], [10.421, 7.715, 10.009], [8.182, 2.099, 8.186], [8.354, 1.84, 5.546], [6.487, 1.204, 0.223], [1.188, 5.925, 6.39], [7.051, 6.435, 7.347], [5.62, 8.328, 5.889], [10.006, 3.053, 0.85], [5.28, 0.914, 8.976], [2.266, 5.711, 9.337], [2.846, 0.755, 4.331], [2.478, 0.563, 8.684], [0.811, 0.934, 1.776], [4.419, 6.809, 7.864], [0.333, 1.44, 9.802], [0.868, 9.618, 8.301], [4.621, 5.266, 2.409], [5.247, 9.855, 10.77], [2.483, 4.653, 0.776], [8.747, 8.289, 7.828], [9.346, 3.974, 3.651], [7.949, 4.117, 0.96], [2.88, 8.038, 5.871], [4.276, 10.436, 6.606], [7.141, 5.342, 3.928], [7.195, 10.895, 6.957], [8.714, 4.644, 9.553], [3.528, 2.938, 2.538], [5.627, 1.388, 4.977], [9.422, 1.441, 2.698], [9.328, 6.623, 3.531], [5.992, 9.056, 8.327], [3.147, 3.468, 5.206], [7.944, 8.542, 5.295], [3.348, 8.986, 8.603], [9.368, 8.412, 1.475], [5.775, 7.327, 10.534], [2.117, 9.575, 10.726], [0.821, 7.1, 1.268], [1.116, 9.173, 2.899], [7.109, 2.418, 3.018], [9.867, 0.362, 7.062], [3.182, 7.907, 1.961], [10.852, 0.12, 4.347], [2.292, 3.18, 9.477], [4.82, 9.838, 3.852], [1.158, 2.361, 7.313], [9.216, 5.18, 5.872], [7.7, 9.164, 10.372], [0.135, 4.61, 10.255], [1.752, 6.827, 3.906], [9.449, 0.227, 0.199], [4.941, 3.835, 0.238]], "Si": [[2.186, 9.968, 9.172], [6.225, 8.763, 9.96], [1.648, 7.729, 2.508], [1.466, 7.258, 5.522], [8.73, 5.368, 4.306], [8.38, 1.043, 7.011], [9.514, 4.446, 0.02], [10.294, 7.396, 0.615], [1.734, 4.522, 10.291], [5.131, 0.574, 10.567], [10.948, 1.204, 3.17], [3.926, 4.112, 1.428], [1.514, 1.883, 8.835], [5.577, 5.8, 7.267]]}}, "structure_relaxed_by_dft": {"cubic_cell_side_angstrom": 10.951, "positions_angstrom": {"Al": [[7.271, 1.223, 4.284], [5.62, 10.767, 7.677], [7.242, 8.195, 6.866], [10.629, 1.441, 0.446], [4.186, 8.452, 7.067], [8.625, 3.037, 2.282], [6.519, 9.157, 4.359], [2.548, 2.475, 3.937], [4.391, 0.157, 4.944]], "La": [[5.444, 3.7, 4.233], [1.175, 10.577, 6.194], [7.671, 10.542, 1.351], [9.636, 6.328, 8.079], [9.69, 8.863, 3.895], [4.439, 7.171, 3.957], [3.375, 7.348, 10.441], [2.921, 10.5, 1.898], [6.696, 3.247, 9.717], [7.258, 6.392, 1.649], [10.339, 3.151, 5.752], [2.967, 4.479, 7.238], [9.674, 9.941, 9.185]], "O": [[0.302, 8.335, 5.645], [7.518, 10.536, 3.752], [3.752, 0.946, 0.346], [5.393, 4.368, 7.993], [4.94, 5.52, 5.744], [9.51, 5.941, 0.78], [0.774, 2.501, 3.86], [6.444, 8.039, 2.952], [10.4, 7.714, 10.004], [8.165, 2.056, 8.205], [8.349, 1.839, 5.551], [6.448, 1.214, 0.226], [1.209, 5.879, 6.381], [7.049, 6.452, 7.337], [5.614, 8.333, 5.879], [9.992, 3.045, 0.851], [5.251, 0.921, 8.953], [2.26, 5.7, 9.328], [2.846, 0.75, 4.312], [2.456, 0.561, 8.653], [0.813, 0.933, 1.768], [4.416, 6.803, 7.857], [0.311, 1.427, 9.78], [0.872, 9.581, 8.285], [4.632, 5.275, 2.419], [5.227, 9.851, 10.756], [2.479, 4.675, 0.793], [8.734, 8.31, 7.828], [9.352, 3.972, 3.64], [7.943, 4.111, 0.958], [2.868, 8.032, 5.872], [4.253, 10.426, 6.591], [7.147, 5.336, 3.921], [7.193, 10.864, 6.944], [8.699, 4.647, 9.542], [3.54, 2.947, 2.54], [5.632, 1.381, 4.977], [9.416, 1.438, 2.716], [9.351, 6.623, 3.541], [5.983, 9.05, 8.312], [3.175, 3.433, 5.22], [7.941, 8.539, 5.29], [3.362, 8.984, 8.598], [9.347, 8.416, 1.482], [5.759, 7.319, 10.526], [2.106, 9.564, 10.718], [0.81, 7.084, 1.268], [1.116, 9.155, 2.904], [7.107, 2.415, 3.015], [9.876, 0.352, 7.053], [3.181, 7.892, 1.944], [10.868, 0.121, 4.352], [2.28, 3.166, 9.504], [4.818, 9.827, 3.841], [1.155, 2.407, 7.315], [9.211, 5.16, 5.872], [7.687, 9.153, 10.365], [0.128, 4.606, 10.26], [1.762, 6.801, 3.898], [9.422, 0.237, 0.213], [4.928, 3.862, 0.224]], "Si": [[2.184, 9.952, 9.16], [6.21, 8.757, 9.947], [1.649, 7.707, 2.503], [1.465, 7.224, 5.518], [8.74, 5.362, 4.3], [8.383, 1.027, 7.008], [9.495, 4.445, 0.028], [10.27, 7.392, 0.622], [1.727, 4.521, 10.297], [5.095, 0.581, 10.546], [10.949, 1.204, 3.17], [3.928, 4.125, 1.432], [1.5, 1.885, 8.826], [5.579, 5.806, 7.25]]}}, "run_times": ["melt and quench on the learned potential PET-MAD-S 1.6 (with VASP's single points, to correct its pressure), 6 runs (97 to 100 atoms): 5,724 to 6,327 s each on 4 vCPUs (AMD EPYC, Intel Xeon).", "r²SCAN+rVV10 relaxation in VASP, 6 runs (97 to 100 atoms): 362 to 1,208 s each on 16 vCPUs (AMD EPYC).", "r²SCAN response to a field in VASP, 4 runs (97 to 100 atoms): 1,302 to 3,012 s each on 16 vCPUs (AMD EPYC, Intel Xeon).", "r²SCAN+rVV10 force constants in VASP, 4 runs (97 to 100 atoms): 553 to 1,415 s each on 16 vCPUs (AMD EPYC, Intel Xeon).", "r²SCAN+rVV10 elastic constants in VASP, 6 runs (97 to 100 atoms): 1,066 to 1,829 s each on 16 vCPUs (AMD EPYC, Intel Xeon).", "HSE06 levels in VASP, 4 runs (97 to 100 atoms): 196 to 340 s each on 16 vCPUs (AMD EPYC, Intel Xeon).", "r²SCAN optical spectrum in VASP, 4 runs (97 to 100 atoms): 609 to 1,158 s each on 16 vCPUs (AMD EPYC, Intel Xeon).", "r²SCAN response to a field in VASP (again, by damped steps, as the Born charges had missed their sum rule), 2 runs (97 to 100 atoms): 1,228 to 2,667 s each on 16 vCPUs (AMD EPYC, Intel Xeon)."]}